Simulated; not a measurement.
{"formula": "SrWO4", "space_group": "I4_1/a", "property": "electric field gradients and quadrupole couplings", "method": {"name": "r²SCAN", "program": "dft", "known_error": "In our tests on 74 crystals, 83 quadrupole couplings of various elements lay typically 10% from the measured ones, and within 25% four times in five, though small ones can be far off."}, "notes": ["The gradients are for atoms at rest. Vzz is the tensor's principal value of largest size. A coupling is the size of eQVzz/h, for the isotope's tabulated quadrupole moment Q (Stone, IAEA, INDC(NDS)-0833, 2021).", "Spin–orbit coupling is left out, which can move the gradients at and beside W. In our tests it moved some heavy elements' by next to nothing, and Bi's in Bi₂Se₃ by over half.", "We haven't compared a gradient at W with measurement, so the known error doesn't cover it.", "The remaining notes are on the crystal's structure and ground state.", "In a wide-gap oxide of Ti, V, Nb, Ta, Mo or W, the gap in r²SCAN is typically 0 to 15% below the measured edge of absorption, by our tests."], "structure": {"origin_choice": 2, "cell": {"a": 5.431, "c": 11.936}, "sites": [["Sr", "4a", 0, 0.25, 0.125], ["W", "4b", 0, 0.25, 0.625], ["O", "16f", 0.1411, 0.015, 0.7076]], "relaxed_in": "r²SCAN", "starting_structure": "a calculated one from the Materials Project"}, "values": {"sites": {"Sr": {"Vzz_1e21_V_per_m2": -3.05, "asymmetry": 0.0, "isotope": "87Sr", "quadrupole_coupling_size_MHz": 22.5, "highest_NQR_line_MHz": 3.75}, "W": {"Vzz_1e21_V_per_m2": 12.4, "asymmetry": 0.0}, "O": {"Vzz_1e21_V_per_m2": 2.15, "asymmetry": 0.44, "Vzz_axis": "towards a neighbouring W", "isotope": "17O", "quadrupole_coupling_size_MHz": 1.33, "highest_NQR_line_MHz": 0.386}}}, "measured": ["The measured quadrupole coupling of its Sr atoms is 22.4 MHz, for ⁸⁷Sr, by nuclear magnetic resonance, on a powder (Faucher, thesis, 2016)."], "ground_state": {"method": "r²SCAN", "program": "dft", "energy_above_hull_meV_per_atom": 0, "magnetic_order": "none"}, "notes_on_the_results": {"notes": ["By Löwdin's projections, O's p orbital along the axis of Vzz holds 1.56 electrons, and the two across it 1.66 each on average. These counts move charge from anions to cations, so they compare only between sites with like neighbours, and to about 0.03 electron. So small an imbalance says little about the gradient."]}, "run_times": {"this_property": ["r²SCAN single point with electric field gradients (12 atoms, 200 k-points): 10 s on 4 vCPUs (Intel Xeon).", "r²SCAN single point (12 atoms, 200 k-points): 13 s on 4 vCPUs (Intel Xeon).", "Together these used 92 vCPU-seconds."]}}